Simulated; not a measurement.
{"formula": "LiTlPbCl6", "space_group": "P-31c", "property": "band gap", "method": {"name": "HSE06, without phonons or spin–orbit coupling, but for the values that name the coupling", "program": "dft", "known_error": "In our tests on 150 semiconductors to which it gave 1 to 4 eV, HSE06 missed the measured gap by 0.3 eV on average, and was up to about 1 eV too narrow in ionic ones."}, "notes": ["HSE06's band edges were sought on its k-mesh, at points where the ground state's bands lie at or near their edges, and where its own levels pointed to a narrower gap. So a place that symmetry doesn't fix is usually taken from those bands, and is only rough.", "The change that spin–orbit coupling makes to the gap is from HSE06 made self-consistent with it.", "In our tests on 16 gaps under 4 eV, HSE06 with the coupling was 0.2 eV narrower than measured on average, and it can be 1 eV narrower in an ionic crystal.", "Coordinates of k are in the reciprocal axes of the conventional cell."], "structure": {"cell": {"a": 6.596, "c": 12.407}, "sites": [["Li", "2c", "1/3", "2/3", 0.25], ["Tl", "2d", "2/3", "1/3", 0.25], ["Pb", "2b", 0, 0, 0], ["Cl", "12i", 0.0066, 0.3644, 0.1317]], "relaxed_in": "r²SCAN+rVV10", "starting_structure": "a calculated one from the Alexandria database"}, "values": {"band_gap_eV": 2.79, "gap_type": "indirect", "valence_top_at": "near k = (0.33, 0.33, 0.33)", "conduction_bottom_at": "M", "least_direct_gap_eV": 2.88, "least_direct_gap_at": "near k = (0.36, 0.29, 0.39)", "band_gap_with_spin_orbit_eV": 2.73, "least_direct_gap_with_spin_orbit_eV": 2.77}, "ground_state": {"method": "r²SCAN+rVV10", "program": "dft", "energy_above_hull_meV_per_atom": 20, "band_gap_eV": 2.18, "band_gap_with_spin_orbit_eV": 2.13, "magnetic_order": "none"}, "run_times": {"this_property": ["HSE06 single point with band energies, 2 runs (18 atoms): 24 s (12 k-points, bands at 2 k-points) and 67 s (32 k-points, bands at 3 k-points) on 16 vCPUs (Intel Xeon).", "HSE06+SOC single point with band energies (18 atoms, 12 k-points, bands at 2 k-points): 3.0 min on 32 vCPUs (Intel Xeon).", "Together these used 2.0 vCPU-hours."]}}